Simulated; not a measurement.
{"formula": "Sc6P2O", "space_group": "P2_1/c", "property": "plasma frequency and Fermi velocity", "method": {"name": "r²SCAN", "program": "The DFT code and BoltzTraP2 26.3.1", "known_error": "In our tests on 28 metals, its plasma frequencies missed the measured ones by 13% in the median and were mostly too high, most of all in the magnets Fe and FeSn, at 1.7 and 2.6 times the measured."}, "notes": ["BoltzTraP2 interpolated the bands from 490 irreducible k-points. The sums over the Fermi surface are at 300 K, without spin–orbit coupling. The plasma frequency is Drude's, unscreened. All electrons are taken to have one mean free path λ, which isn't calculated. Correlations that make electrons heavier are left out."], "structure": {"cell": {"a": 5.772, "b": 6.679, "c": 10.037, "beta": 123.45}, "sites": [["Sc", "4e", 0.1137, 0.029, 0.251], ["Sc", "4e", 0.1991, 0.6883, 0.0516], ["Sc", "4e", 0.3791, 0.1687, 0.0496], ["P", "4e", 0.3169, 0.1202, 0.7527], ["O", "2a", 0, 0, 0]], "relaxed_in": "r²SCAN", "starting_structure": "a calculated one from the Alexandria database"}, "values": {"plasma_frequency_eV": 1.44, "rms_fermi_velocity_1e5_m_per_s": 1.34, "resistivity_times_mean_free_path_1e-16_ohm_m2": 34.6, "lowest_plasma_frequency_eV": 1.33, "highest_plasma_frequency_eV": 1.53, "resistivity_times_mean_free_path_along_best_axis_1e-16_ohm_m2": 29.9, "resistivity_times_mean_free_path_along_worst_axis_1e-16_ohm_m2": 40.0}, "ground_state": {"method": "r²SCAN", "program": "dft", "energy_above_hull_meV_per_atom": 5, "magnetic_order": "none"}, "notes_on_the_results": {"notes": ["The plasma frequency is 1.53 eV at 13° from the normal to the ab plane, 1.46 along b and 1.33 at 13° from a, with a root mean square of 1.44. On their own k-mesh, these sums have 0.80 states per eV and atom at the Fermi level.", "The resistivity times λ is 29.9 × 10⁻¹⁶ Ω m² at 8° from the normal to the ab plane, 35.4 along b and 40.0 at 8° from a, with a harmonic mean of 34.6."]}, "run_times": {"this_property": ["r²SCAN single point with band energies, 5 runs (18 atoms, 140 k-points): from 21 s (bands at 74 k-points) to 48 s (bands at 320 k-points) on 16 vCPUs (AMD EPYC), summing to 2.8 min.", "BoltzTraP2, band interpolation and Boltzmann transport, 3 runs (18 atoms): from 4 s (9 bands, 74 irreducible k-points) to 5 s (11 bands, 490 irreducible k-points) on 4 vCPUs (AMD EPYC), summing to 13 s.", "Together these used 46 vCPU-minutes."]}}